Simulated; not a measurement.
{"formula": "Ba2Cu2RuO6", "space_group": "C2/m", "property": "band gap", "method": {"name": "HSE06, without phonons or spin–orbit coupling", "program": "dft", "known_error": "In our tests on 44 magnetic insulators of 3d metals, HSE06 missed the measured gap, mostly an edge of absorption, by 0.7 eV on average, and was usually too wide."}, "notes": ["Whether the gap is direct is judged in the zone of the magnetic cell, which is twice as large as the crystal's primitive cell and folds its bands.", "The remaining notes are on the crystal's structure and ground state.", "r²SCAN binds monovalent Cu in oxides too weakly against divalent Cu and the metal, by about 0.1 eV for each Cu atom in our test against measurement. So it makes Cu₂O unstable against CuO and Cu, though the real one is stable.", "Without a U, r²SCAN can turn an insulating oxide or halide with moments into a metal.", "r²SCAN can give a metal moments that are too large, or that the real one lacks, and can choose the wrong order."], "caution": "Some of these results are doubtful; see the notes after them.", "values": {"band_gap_eV": 0.46, "gap_type": "indirect", "least_direct_gap_eV": 0.58}, "structure": {"cell": {"a": 10.31, "b": 5.784, "c": 6.425, "beta": 125.67}, "sites": [["Ba", "4i", 0.2295, 0, 0.6715], ["Cu", "4i", 0.4093, 0, 0.2473], ["Ru", "2a", 0, 0, 0], ["O", "4i", 0.2323, 0, 0.2501], ["O", "8j", 0.0001, 0.2309, 0.7746]], "relaxed_in": "r²SCAN", "starting_structure": "a calculated one from the Alexandria database"}, "ground_state": {"method": "r²SCAN", "program": "dft", "energy_above_hull_meV_per_atom": 87, "band_gap_eV": 0.0, "magnetic_order": "antiferromagnetic", "kind_of_order_is_decided_in_this_method": false}, "notes_on_the_results": {"notes": ["HSE06's state is the lower of two that were found with the d or f orbitals filled differently, by 2 meV per atom.", "HSE06 can hold up moments and open a false gap in a compound of a 4d or 5d metal that is really a metal, as many ruthenates and molybdates are.", "The remaining notes are on the crystal's structure and ground state.", "The crystal's relaxation began in space group R-3m with 11 atoms in the primitive cell, and didn't keep that symmetry.", "The magnetic order is undecided, since the states that were compared may fill their orbitals differently.", "The ground state leaves out spin–orbit coupling, which is strong on Ru, and can change or remove the moments, and with them the order and any gap."]}, "run_times": {"this_property": ["HSE06 single point with band energies (22 atoms, 64 k-points, bands at 7 k-points, spin-polarised): 2.0 min on 16 vCPUs (AMD EPYC).", "PBEsol+U single point, 6 runs (22 atoms, 15 k-points, spin-polarised): 12 to 19 s each on 4 vCPUs (AMD EPYC), summing to 89 s.", "PBEsol+U search for the lowest filling of the orbitals (22 atoms, 15 k-points, spin-polarised, light settings): 93 s on 4 vCPUs (AMD EPYC).", "HSE06 single point with band energies, 2 runs (22 atoms, 64 k-points, spin-polarised): 17 min (bands at 7 k-points) and 19 min (bands at 8 k-points) on 32 vCPUs (AMD EPYC).", "Together these used 20 vCPU-hours."]}}